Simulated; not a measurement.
{"formula": "PbSe", "space_group": "Fm-3m", "property": "the optical frequencies, with the atoms that move in each", "method": {"name": "lattice dynamics at Γ, starting from the crystal as relaxed in r²SCAN0", "program": "our DFT code", "run_in": "r²SCAN0", "as_run": ["Our DFT code calculated the vibrations at Γ by perturbation theory in r²SCAN0, for the relaxed crystal."], "by_quantity": ["highest phonon at Γ without LO–TO splitting: r²SCAN0; negative for an imaginary frequency, though too near zero to be told from a real one"], "in_general": "The harmonic frequencies at the zone centre of the primitive cell are calculated in the ground state's own method and magnetic order, for a metal or an insulator. They leave out the longitudinal shift, anharmonicity and the rest of the zone, so they can't show that a crystal is stable. Against 15 or more crystals' measurements, r²SCAN's and HSE06's highest frequency was typically 2 or 3% off, more if soft. Our DFT code gives the force constants, or VASP the forces on displaced atoms, from which our own scripts take them. The scripts impose the crystal's symmetry and the acoustic sum rule, and find the modes."}, "notes": ["Our DFT code calculated the vibrations at Γ by perturbation theory in r²SCAN0, for the relaxed crystal."], "caution": "Some of these results are doubtful; see the notes after them.", "values": {"lowest_optical_vibration_at_Γ_in_cm⁻¹": -11, "highest_vibration_at_Γ_without_the_longitudinal_shift_in_cm⁻¹": -11}, "structure": {"cell": {"a": 6.157}, "sites": [["Pb", "4a", 0, 0, 0], ["Se", "4b", 0.5, 0.5, 0.5]], "relaxed_in": "r²SCAN0", "starting_structure": "a measured one from the Crystallography Open Database"}, "notes_on_the_results": {"notes": ["Optical vibrations at Γ in cm⁻¹: 11i (×3). Its kinetic energy is 72% Se and 28% Pb. In a polar crystal these are the transverse frequencies.", "The lowest frequency is too near zero to tell whether the crystal would distort, since for such a vibration a real one under 20 cm⁻¹ can't be told from an imaginary one.", "With an imaginary vibration, no element's frequency in step with its copies is given, nor the root mean square of all."], "on_the_method": {"caveats": ["The lowest frequency is too near zero to tell whether the crystal would distort, since for such a vibration a real one under 20 cm⁻¹ can't be told from an imaginary one."]}}, "run_times": {"this_calculation": ["Our DFT code, r²SCAN0 DFPT Γ-point phonons with their ground state (2 atoms, 9×9×9 k-mesh): 49 s on 32 vCPUs (AMD EPYC)."]}}